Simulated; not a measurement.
{"formula": "CaFeP", "space_group": "P4/nmm", "property": "magnetocrystalline anisotropy and orbital moments", "method": {"name": "r²SCAN with spin–orbit coupling, in the projected form, by second variation, summed by tetrahedra", "program": "dft", "known_error": "On 20 ferromagnetic metals in our tests, given their measured structures and orders, it had the measured easy direction for 16 and the anisotropy constant within a factor of two for 10, but another order can reverse its sign. r²SCAN has no unique form for spins that can tilt. On 60 random magnets with small cells, in the DFT code but with smearing, older PAW data and coarser k-meshes, the spin–orbit part in its multicollinear form, which we trust less, differed from the projected form's by a median of 21%, and had the other sign for 6. In the projected form, second variation came within 10% of self-consistent runs for 56 of the 58 of those that had both."}, "notes": ["These values belong to the calculated collinear order, which may well not be the real one, and another order would have others.", "The anisotropy is for 0 K, and includes the dipolar energy. We haven't tested the orbital moments against measurements.", "The remaining notes are on the crystal's structure and ground state.", "r²SCAN puts the magnetic metals Cr, Fe and Co too low in energy beside many of their compounds, so one that has been made can seem unstable, most of all where that element is among its competing phases.", "In square sheets of Fe in tetrahedra, r²SCAN gives moments that are too large, and often a gap. Real crystals with such sheets are mostly metals, with smaller moments or, as in FeSe and LiFeAs, no magnetic order.", "r²SCAN+rVV10 can give a metal moments that are too large, or that the real one lacks, and can choose the wrong order."], "caution": "The crystal's structure or ground state is in some doubt; see the notes after the results.", "structure": {"origin_choice": 2, "cell": {"a": 3.858, "c": 7.102}, "sites": [["Ca", "2c", 0.25, 0.25, 0.3353], ["Fe", "2a", 0.75, 0.25, 0], ["P", "2c", 0.25, 0.25, 0.784]], "relaxed_in": "r²SCAN+rVV10", "starting_structure": "a calculated one from the Alexandria database"}, "values": {"anisotropy_constant_MJ_per_m3": -0.071, "anisotropy_energy_meV_per_magnetic_atom": -0.024, "easy_plane_at_right_angles_to": "c", "direction_is_clear_of_the_k_point_error": true, "field_that_turns_it_out_of_the_plane_T": 0.27, "spin_magnetisation_T": 0.65, "orbital_moments_μB": {"spins along c": {"Fe": 0.064}, "spins along a": {"Fe": 0.057}}}, "ground_state": {"method": "r²SCAN+rVV10", "program": "dft", "energy_above_hull_meV_per_atom": 94, "magnetic_order": "ferromagnetic", "kind_of_order_is_decided_in_this_method": false}, "notes_on_the_results": {"notes": ["Spin–orbit coupling is added to the collinear state by second variation. In r²SCAN the spin moments within atomic spheres are Fe 2.87, P 0.06 μB.", "The spins lie in the plane at right angles to c. Along c they cost 0.0236 meV per magnetic atom more, so K = −0.071 MJ/m³, to within about 0.013 from the k-points and how they are summed.", "In meV per magnetic atom, the energy along a less that along c is made of +0.061 from spin–orbit coupling in second variation with smearing, −0.003 from removing the smearing and −0.081 from the dipolar fields between the atoms (without a sample's shape). Half the change in each element's spin–orbit energy is Ca −0.003, Fe +0.054, P +0.010. That splits what two elements cause together equally between them, and would add up to the first part if second order were exact.", "Orbital moments are means over a site's atoms, projected on orthogonalised (Löwdin) atomic orbitals, in second variation, and positive where parallel to the atom's spin.", "As a magnet it has no easy axis, and so no magnetic hardness.", "The dipolar part is summed over the spin density of the run without spin–orbit coupling. It leaves out each atom's field on itself, taking an atom to be all the points that lie nearest to it. With touching spheres as the atoms, it would be −0.078 meV per magnetic atom, in place of −0.081.", "In its projected form, r²SCAN sees the spin density only along the direction that is being tested, so a tilt of the spins away from that direction has no exchange field.", "The finest k-mesh has 3,456 points. The directions' energies are summed on it by tetrahedra, which have no smearing but converge more slowly with the k-mesh. The density, the spin and orbital moments and the elements' shares have a Gaussian smearing of 0.1 eV. The PAW data and the cutoff, of 561 eV, are the defaults of the DFT code.", "The remaining notes are on the crystal's structure and ground state.", "The crystal's relaxation moved far from the starting structure.", "The crystal's strongest bonds, judged by their lengths, formed layers before its relaxation, and now form a three-dimensional network.", "The magnetic order is undecided, since the lowest states are too close to rank with confidence."]}, "run_times": {"this_property": ["r²SCAN single point (6 atoms, 432 k-points, spin-polarised): 12 s on 4 vCPUs (Intel Xeon).", "NumPy and SciPy, dipolar sum over the spin density: 3 s on 4 vCPUs (Intel Xeon).", "r²SCAN single point with force-theorem magnetic anisotropy, continued from the converged state (6 atoms, 432 k-points, 3,456-point k-mesh for the non-self-consistent bands, spin-polarised): 98 s on 4 vCPUs (Intel Xeon).", "Together these used 7.5 vCPU-minutes."]}}